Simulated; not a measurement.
{"formula": "BaLaAgS3", "space_group": "Pnma", "property": "Bader charges", "method": {"name": "r²SCAN+rVV10, with Bader's analysis of the density", "program": "our DFT code", "known_error": "In our tests on over 100 crystals, our DFT code's and VASP's mean charges of an element differed by 0.01 e in the median, and by about 0.3 e at most, in perchlorates, where our DFT code's match a calculation with all the electrons."}, "notes": ["Sites are numbered by element in the order of the structure's list, and are given only where an element's atoms differ by 0.05 e or more.", "A Bader charge is not an oxidation state: in a salt it's usually smaller, and in an alloy it also counts how the atoms share the space.", "Our own script averages the atoms' charges, and gives any maximum of the density on a bond between two like atoms of a non-metal or metalloid to those atoms.", "The remaining notes are on the crystal's structure and ground state.", "r²SCAN+rVV10 puts Cu's and Ag's filled d levels too high, so such a compound's gap is typically 0.6 to 1.1 eV too narrow, and can close."], "caution": "The crystal's structure or ground state is in some doubt; see the notes after the results.", "values": {"mean_charges_e": {"Ag": 0.22, "Ba": 1.5, "La": 1.89, "S": -1.2}, "charges_of_unlike_sites_e": {"S1": -1.24, "S2": -1.17, "S3": -1.2}, "mean_basin_volumes_Å3": {"Ag": 19.7, "Ba": 26.7, "La": 20.6, "S": 29.6}}, "structure": {"cell": {"a": 10.778, "b": 4.237, "c": 13.64}, "sites": [["Ag", "4c", 0.2388, 0.25, 0.2227], ["Ba", "4c", 0.2713, 0.25, 0.4978], ["La", "4c", 0.0109, 0.25, 0.7407], ["S", "4c", 0.0466, 0.25, 0.1171], ["S", "4c", 0.2568, 0.25, 0.8298], ["S", "4c", 0.4208, 0.25, 0.1067]], "relaxed_in": "r²SCAN+rVV10", "starting_structure": "a calculated one from the Open Quantum Materials Database"}, "ground_state": {"method": "r²SCAN+rVV10", "program": "our DFT code", "energy_above_hull_meV_per_atom": 0, "magnetic_order": "none"}, "notes_on_the_results": {"notes": ["The remaining notes are on the crystal's structure and ground state.", "Learned potentials relaxed some other structures of this formula and put them higher, and DFT didn't calculate them, so one may still be lower."]}, "run_times": {"this_property": ["Our DFT code, r²SCAN+rVV10 single point with Bader charges (24 atoms, 72 k-points): 24 s on 16 vCPUs (AMD EPYC)."]}}